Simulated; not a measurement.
{"series": "Responses to fields and strains: Hf0.5Zr0.5O2 with 4 Gd on cation sites, 2 X on cation sites and 2 anion vacancies, in a cell of 32 formula units, stress-free", "what_changes": "the element X", "about": "These values are gathered from the members' own records, and the series may have further members that aren't given here. A pair of members is compared in the methods that have both. The methods disagree on it if two put it in opposite orders, each by more than any stated margin, and it's otherwise too close to tell if one is within that margin. Signs are counted likewise. A percentage is null where the mean size is within the margin. Agreement between methods doesn't show that they're right.", "quantities": [{"quantity": "the polar phase's mean static permittivity", "methods_and_checks": ["DFT, for one domain at 0 K, from structures that the learned potential PET-MAD proposed. Each functional has its own relaxations. Against measurements, the static permittivity of stress-free cells in r²SCAN+rVV10 had errors of −31 to +145% (8 values) in HfO2 and its alloys and −11 to +27% (6 values) in ZrO2 and its alloys."], "members": [{"member": "Si", "note": "In HSE06 the polar cell lies 25% of the way from the pure phase to the tetragonal phase, so its piezoelectric constants can be far from an undistorted one's. Of two searches for the stress-free polar phase, before any neutral vacancy was added, the less distorted cell was kept, which lay 20% of the way to another phase or variant. The other, at 33%, was 4 meV per formula unit lower in r²SCAN+rVV10.", "r²SCAN+rVV10": 24.9, "r²SCAN": 26.3, "PBEsol": 26.4, "LDA": 27.0, "HSE06": 25.8}, {"member": "Ge", "r²SCAN+rVV10": 23.6, "r²SCAN": 24.2, "PBEsol": 25.0, "LDA": 24.1, "HSE06": 23.3}, {"member": "Ce", "note": "In every method the polar cell lies 42 to 43% of the way from the pure phase to the tetragonal phase, so its piezoelectric constants can be far from an undistorted one's. Of two searches for the stress-free polar phase, before any neutral vacancy was added, the less distorted cell was kept, which lay 42% of the way to another phase or variant. The other, at 43%, was 12 meV per formula unit lower in r²SCAN+rVV10. The polar phase's ions don't respond linearly to fields of ±1 MV/cm in r²SCAN+rVV10, so its linear values may hold only for much smaller ones.", "r²SCAN+rVV10": 38.1, "r²SCAN": 35.1, "HSE06": 32.4}, {"member": "Ti", "note": "In every method the polar cell lies 25 to 26% of the way from the pure phase to the antipolar phase, so its piezoelectric constants can be far from an undistorted one's.", "r²SCAN+rVV10": 24.7, "r²SCAN": 25.5, "PBEsol": 26.2, "LDA": 24.9, "HSE06": 24.8}], "agreement": {"margin": 0.3, "all methods": {"on_each_member's_sign": {"agree": 4, "disagree": 0}, "on_each_pair's_order": {"agree": 5, "disagree": 0, "too_close_to_tell": 1}}, "r²SCAN against r²SCAN+rVV10": {"on_each_member's_sign": {"agree": 4, "disagree": 0}, "on_each_pair's_order": {"agree": 5, "disagree": 0, "too_close_to_tell": 1}, "mean_difference": -0.05, "mean_absolute_difference_as_percent_of_the_mean_size": 5.2, "mean_absolute_difference_in_changes_between_members_as_percent_of_their_mean_size": 30.7}, "HSE06 against r²SCAN+rVV10": {"on_each_member's_sign": {"agree": 4, "disagree": 0}, "on_each_pair's_order": {"agree": 5, "disagree": 0, "too_close_to_tell": 1}, "mean_difference": -1.25, "mean_absolute_difference_as_percent_of_the_mean_size": 6.3, "mean_absolute_difference_in_changes_between_members_as_percent_of_their_mean_size": 46.2}, "PBEsol against r²SCAN+rVV10": {"on_each_member's_sign": {"agree": 3, "disagree": 0}, "on_each_pair's_order": {"agree": 2, "disagree": 0, "too_close_to_tell": 1}, "mean_difference": 1.47, "mean_absolute_difference_as_percent_of_the_mean_size": 6.0, "mean_absolute_difference_in_changes_between_members_as_percent_of_their_mean_size": 7.7}, "LDA against r²SCAN+rVV10": {"on_each_member's_sign": {"agree": 3, "disagree": 0}, "on_each_pair's_order": {"agree": 2, "disagree": 0, "too_close_to_tell": 1}, "mean_difference": 0.933, "mean_absolute_difference_as_percent_of_the_mean_size": 3.8, "mean_absolute_difference_in_changes_between_members_as_percent_of_their_mean_size": 146.2}}}, {"quantity": "the polar phase's e33, in C/m²", "methods_and_checks": ["DFT, for one domain at 0 K, from structures that the learned potential PET-MAD proposed. Each functional has its own relaxations. Signs are for an axis along the polarisation, as counted from the fluorite structure. This quantity wasn't checked against measurements in HfO2 or ZrO2."], "members": [{"member": "Si", "note": "In HSE06 the polar cell lies 25% of the way from the pure phase to the tetragonal phase, so its piezoelectric constants can be far from an undistorted one's. Of two searches for the stress-free polar phase, before any neutral vacancy was added, the less distorted cell was kept, which lay 20% of the way to another phase or variant. The other, at 33%, was 4 meV per formula unit lower in r²SCAN+rVV10.", "r²SCAN": -1.39, "PBEsol": -1.11, "LDA": -1.0, "HSE06": -1.56}, {"member": "Ge", "r²SCAN": -0.55, "PBEsol": -0.6, "LDA": -0.7, "HSE06": -0.49}, {"member": "Ce", "note": "In every method the polar cell lies 42 to 43% of the way from the pure phase to the tetragonal phase, so its piezoelectric constants can be far from an undistorted one's. Of two searches for the stress-free polar phase, before any neutral vacancy was added, the less distorted cell was kept, which lay 42% of the way to another phase or variant. The other, at 43%, was 12 meV per formula unit lower in r²SCAN+rVV10. The polar phase's ions don't respond linearly to fields of ±1 MV/cm in r²SCAN+rVV10, so its linear values may hold only for much smaller ones.", "r²SCAN": -0.76, "HSE06": -0.41}, {"member": "Ti", "note": "In every method the polar cell lies 25 to 26% of the way from the pure phase to the antipolar phase, so its piezoelectric constants can be far from an undistorted one's.", "r²SCAN": -0.63, "PBEsol": -0.66, "LDA": -0.79, "HSE06": -0.59}]}, {"quantity": "the polar phase's d33 with its plane clamped, in pm/V", "methods_and_checks": ["DFT, for one domain at 0 K, from structures that the learned potential PET-MAD proposed. Each functional has its own relaxations. Signs are for an axis along the polarisation, as counted from the fluorite structure. This quantity wasn't checked against measurements in HfO2 or ZrO2."], "members": [{"member": "Si", "note": "In HSE06 the polar cell lies 25% of the way from the pure phase to the tetragonal phase, so its piezoelectric constants can be far from an undistorted one's. Of two searches for the stress-free polar phase, before any neutral vacancy was added, the less distorted cell was kept, which lay 20% of the way to another phase or variant. The other, at 33%, was 4 meV per formula unit lower in r²SCAN+rVV10.", "r²SCAN": -4.49, "PBEsol": -3.53, "LDA": -3.1, "HSE06": -5.07}, {"member": "Ge", "r²SCAN": -1.67, "PBEsol": -1.82, "LDA": -1.97, "HSE06": -1.48}, {"member": "Ce", "note": "In every method the polar cell lies 42 to 43% of the way from the pure phase to the tetragonal phase, so its piezoelectric constants can be far from an undistorted one's. Of two searches for the stress-free polar phase, before any neutral vacancy was added, the less distorted cell was kept, which lay 42% of the way to another phase or variant. The other, at 43%, was 12 meV per formula unit lower in r²SCAN+rVV10. The polar phase's ions don't respond linearly to fields of ±1 MV/cm in r²SCAN+rVV10, so its linear values may hold only for much smaller ones.", "r²SCAN": -1.75, "HSE06": -0.78}, {"member": "Ti", "note": "In every method the polar cell lies 25 to 26% of the way from the pure phase to the antipolar phase, so its piezoelectric constants can be far from an undistorted one's.", "r²SCAN": -1.66, "PBEsol": -1.81, "LDA": -2.05, "HSE06": -1.52}]}, {"quantity": "the tetragonal phase's mean static permittivity", "methods_and_checks": ["DFT, for one domain at 0 K, from structures that the learned potential PET-MAD proposed. Each functional has its own relaxations. Against measurements, the static permittivity of stress-free cells in r²SCAN+rVV10 had errors of −31 to +145% (8 values) in HfO2 and its alloys and −11 to +27% (6 values) in ZrO2 and its alloys."], "members": [{"member": "Si", "note": "In every method the tetragonal cell has distorted with the cell's own period, and only 51 to 56% of the Hf and Zr that could have eight bonds keep them. That can halve its permittivity.", "r²SCAN+rVV10": 29.5, "r²SCAN": 31.6, "PBEsol": 31.5, "LDA": 28.5, "HSE06": 30.3}, {"member": "Ge", "note": "In r²SCAN+rVV10, r²SCAN and HSE06 the tetragonal cell has distorted with the cell's own period, and only 56 to 77% of the Hf and Zr that could have eight bonds keep them. That can halve its permittivity.", "r²SCAN+rVV10": 35.2, "r²SCAN": 33.3, "PBEsol": 37.5, "LDA": 32.1, "HSE06": 31.0}, {"member": "Ce", "note": "In r²SCAN+rVV10 it's nearer to the cubic phase than to the tetragonal one. In every method the tetragonal cell has distorted with the cell's own period, and only 46 to 51% of the Hf and Zr that could have eight bonds keep them. That can halve its permittivity.", "r²SCAN+rVV10": 27.7, "r²SCAN": 29.4, "PBEsol": 29.6, "LDA": 27.1, "HSE06": 28.1}, {"member": "Ti", "note": "In every method the tetragonal cell has distorted with the cell's own period, and only 46 to 72% of the Hf and Zr that could have eight bonds keep them. That can halve its permittivity.", "r²SCAN+rVV10": 33.2, "r²SCAN": 32.6, "PBEsol": 34.0, "LDA": 42.2, "HSE06": 29.9}], "agreement": {"margin": 0.3, "all methods": {"on_each_member's_sign": {"agree": 4, "disagree": 0}, "on_each_pair's_order": {"agree": 4, "disagree": 2}}, "r²SCAN against r²SCAN+rVV10": {"on_each_member's_sign": {"agree": 4, "disagree": 0}, "on_each_pair's_order": {"agree": 6, "disagree": 0}, "mean_difference": 0.325, "mean_absolute_difference_as_percent_of_the_mean_size": 5.0, "mean_absolute_difference_in_changes_between_members_as_percent_of_their_mean_size": 54.6}, "PBEsol against r²SCAN+rVV10": {"on_each_member's_sign": {"agree": 4, "disagree": 0}, "on_each_pair's_order": {"agree": 6, "disagree": 0}, "mean_difference": 1.75, "mean_absolute_difference_as_percent_of_the_mean_size": 5.6, "mean_absolute_difference_in_changes_between_members_as_percent_of_their_mean_size": 17.6}, "LDA against r²SCAN+rVV10": {"on_each_member's_sign": {"agree": 4, "disagree": 0}, "on_each_pair's_order": {"agree": 5, "disagree": 1}, "mean_difference": 1.08, "mean_absolute_difference_as_percent_of_the_mean_size": 10.9, "mean_absolute_difference_in_changes_between_members_as_percent_of_their_mean_size": 140.1}, "HSE06 against r²SCAN+rVV10": {"on_each_member's_sign": {"agree": 4, "disagree": 0}, "on_each_pair's_order": {"agree": 5, "disagree": 1}, "mean_difference": -1.58, "mean_absolute_difference_as_percent_of_the_mean_size": 6.9, "mean_absolute_difference_in_changes_between_members_as_percent_of_their_mean_size": 71.4}}}, {"quantity": "the monoclinic phase's mean static permittivity", "methods_and_checks": ["DFT, for one domain at 0 K, from structures that the learned potential PET-MAD proposed. Each functional has its own relaxations. Against measurements, the static permittivity of stress-free cells in r²SCAN+rVV10 had errors of −31 to +145% (8 values) in HfO2 and its alloys and −11 to +27% (6 values) in ZrO2 and its alloys."], "members": [{"member": "Si", "r²SCAN+rVV10": 17.7, "r²SCAN": 18.2, "PBEsol": 18.6, "LDA": 17.6, "HSE06": 17.6}, {"member": "Ge", "note": "Its own record lists a doubt. In r²SCAN+rVV10 the monoclinic cell would deform if it were wholly free, so its permittivity is only that of a held cell. The other methods weren't tested for that.", "PBEsol": 19.0, "LDA": 18.0, "HSE06": 18.1}, {"member": "Ce", "r²SCAN+rVV10": 19.4, "r²SCAN": 19.9, "PBEsol": 20.3, "LDA": 19.2, "HSE06": 19.2}, {"member": "Ti", "r²SCAN+rVV10": 19.9, "r²SCAN": 21.6, "PBEsol": 20.7, "LDA": 19.2, "HSE06": 19.3}]}]}